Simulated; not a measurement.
{"formula": "Ba2HfTiO6", "space_group": "P4mm", "property": "phonon spectrum", "method": {"name": "harmonic phonons by finite displacements in r²SCAN", "program": "The DFT code for the forces and phonopy 4.13 for the interpolation, with our own scripts for the force constants and sums", "known_error": "In our tests of r²SCAN on insulators without moments, the highest optical frequency at Γ, without any longitudinal shift, was typically 1.3% from the measured one (91 crystals) and the entropy at 298 K 1.2% (62), with nine in ten within about 6 and 4%, but one soft polar mode was 30% too low."}, "notes": ["The force constants are from frozen waves at 10 distinct wavevectors, on a superlattice that is at least 16 Å across.", "The LO–TO splitting is from Born charges and ε∞ found by perturbation theory with r²SCAN.", "The sums over the modes are given whether or not the crystal survives to each temperature, and leave out anharmonicity and thermal expansion.", "An instability between the calculated wavevectors could be missed, as could a weak one to a uniform strain.", "The Debye temperature is that of a Debye spectrum with the same mean frequency, and can lie far from the usual one, which rests on the sound waves.", "The dispersion's lines are in the reciprocal axes of the conventional cell, and run from Γ up to the wave that doubles the primitive cell. A point with * is interpolated, which is least sure for the lowest branches, and can make a real mode imaginary. At ζ = 0 the longitudinal modes have their shift for that direction.", "The values leave out spin–orbit coupling.", "The remaining notes are on the crystal's structure and ground state.", "The gap in r²SCAN is typically 20 to 30% too narrow, by our tests."], "structure": {"cell": {"a": 5.75, "c": 4.173}, "sites": [["Ba", "2c", 0.5, 0, 0], ["Hf", "1a", 0, 0, 0.4912], ["Ti", "1b", 0.5, 0.5, 0.529], ["O", "1a", 0, 0, 0.9874], ["O", "1b", 0.5, 0.5, 0.9613], ["O", "4d", 0.257, 0.257, 0.4826]], "relaxed_in": "r²SCAN", "starting_structure": "a calculated one, made by putting other elements into a structure from the Materials Project or the Crystallography Open Database and relaxing it with the learned potential PET-OMat"}, "values": {"has_imaginary_modes": false, "highest_frequency_cm-1": 802, "optical_frequencies_at_gamma_cm-1": [93, 97, 97, 128, 141, 141, 152, 161, 173, 173, 240, 240, 253, 260, 260, 317, 317, 332, 390, 390, 452, 491, 491, 500, 506, 573, 761], "frequencies_at_zone_boundary_cm-1": {"X": [78, 78, 80, 90, 106, 120, 125, 155, 165, 180, 199, 215, 230, 245, 260, 270, 287, 292, 317, 337, 354, 359, 437, 478, 479, 508, 515, 563, 718, 731], "R": [84, 90, 101, 102, 105, 118, 147, 168, 178, 184, 191, 194, 210, 221, 256, 275, 299, 316, 361, 378, 379, 388, 408, 428, 462, 499, 539, 603, 778, 786], "A": [86, 88, 89, 89, 104, 106, 124, 124, 158, 158, 196, 207, 251, 251, 307, 318, 318, 320, 338, 345, 390, 390, 422, 422, 452, 452, 544, 614, 770, 786], "M": [90, 94, 94, 107, 107, 114, 114, 140, 150, 164, 230, 230, 243, 243, 256, 287, 287, 294, 313, 313, 334, 348, 461, 461, 483, 483, 508, 560, 695, 718], "Z": [95, 95, 111, 111, 115, 123, 123, 128, 136, 136, 141, 183, 215, 215, 239, 282, 299, 299, 341, 341, 396, 396, 415, 421, 473, 473, 490, 607, 762, 802]}, "dispersion_cm-1": {"(ζ, 0, 0)": {"ζ = 0": [0, 0, 0, 93, 97, 98, 128, 141, 142, 152, 161, 173, 239, 240, 253, 260, 260, 317, 317, 332, 358, 390, 449, 452, 491, 500, 506, 573, 683, 761], "ζ = 1/4*": [48, 52, 88, 93, 93, 103, 125, 144, 152, 169, 175, 197, 237, 239, 255, 267, 276, 300, 309, 346, 353, 377, 439, 469, 479, 507, 510, 568, 694, 752], "ζ = 1/2": [78, 78, 80, 90, 106, 120, 125, 155, 165, 180, 199, 215, 230, 245, 260, 270, 287, 292, 317, 337, 354, 359, 437, 478, 479, 508, 515, 563, 718, 731]}, "(ζ, ζ, 0)": {"ζ = 0": [0, 0, 0, 93, 97, 98, 128, 141, 142, 152, 161, 173, 239, 240, 253, 260, 260, 317, 317, 332, 358, 390, 449, 452, 491, 500, 506, 573, 683, 761], "ζ = 1/4": [66, 66, 94, 96, 103, 110, 122, 134, 167, 171, 199, 209, 225, 250, 266, 269, 280, 288, 314, 324, 348, 369, 461, 464, 481, 494, 508, 565, 698, 739], "ζ = 1/2": [90, 94, 94, 107, 107, 114, 114, 140, 150, 164, 230, 230, 243, 243, 256, 287, 287, 294, 313, 313, 334, 348, 461, 461, 483, 483, 508, 560, 695, 718]}, "(0, 0, ζ)": {"ζ = 0": [0, 0, 0, 93, 97, 97, 132, 141, 141, 152, 173, 173, 212, 240, 240, 253, 260, 260, 317, 317, 390, 390, 435, 452, 491, 491, 500, 521, 727, 761], "ζ = 1/4*": [67, 67, 101, 104, 105, 105, 136, 136, 141, 163, 186, 186, 202, 202, 218, 269, 280, 280, 335, 335, 392, 392, 424, 434, 486, 486, 492, 579, 749, 782], "ζ = 1/2": [95, 95, 111, 111, 115, 123, 123, 128, 136, 136, 141, 183, 215, 215, 239, 282, 299, 299, 341, 341, 396, 396, 415, 421, 473, 473, 490, 607, 762, 802]}}, "density_of_states": {"bin_width_cm-1": 50, "percent_of_modes": [0, 12, 13, 12, 10, 8, 10, 7, 5, 8, 4, 2, 1, 0, 3, 4, 0]}, "mean_frequency_cm-1": 301, "mean_frequency_by_element_cm-1": {"Ba": 110, "Hf": 163, "Ti": 318, "O": 385}, "debye_temperature_of_the_mean_frequency_K": 578, "widest_gap_cm-1": 69, "branch_groups": [{"branches": 28, "range_cm-1": [0, 614], "kinetic_energy_percent": {"O": 58, "Ba": 21, "Hf": 11, "Ti": 10}}, {"branches": 2, "range_cm-1": [683, 802], "kinetic_energy_percent": {"O": 93}}], "zero_point_energy_meV_per_atom": 56.0, "vibrational_free_energy_meV_per_atom": {"50 K": 56, "100 K": 54, "200 K": 42, "298 K": 22, "600 K": -77, "1000 K": -266}, "vibrational_entropy_J_per_K_mol_atoms": {"50 K": 1.7, "100 K": 6.4, "200 K": 15.8, "298 K": 23.3, "600 K": 38.8, "1000 K": 51.1}, "isochoric_heat_capacity_J_per_K_mol_atoms": {"50 K": 4.0, "100 K": 9.9, "200 K": 17.1, "298 K": 20.4, "600 K": 23.6, "1000 K": 24.4}, "isochoric_specific_heat_at_298_K_J_per_g_K": 0.342, "mean_on_site_force_constant_N_per_m": {"Ba": 115, "Hf": 354, "Ti": 348, "O": 168}, "rms_displacement_along_one_axis_at_298_K_Å": {"Ba": 0.075, "Hf": 0.053, "Ti": 0.062, "O": 0.082}, "rms_displacement_along_one_axis_at_0_K_Å": {"Ba": 0.035, "Hf": 0.027, "Ti": 0.038, "O": 0.058}, "rms_displacement_by_axis_at_298_K_Å": {"Ba": {"c": 0.077, "perpendicular to c": 0.074}, "Hf": {"c": 0.051, "perpendicular to c": 0.054}, "Ti": {"c": 0.067, "perpendicular to c": 0.059}, "O": {"c": 0.085, "perpendicular to c": 0.081}}}, "ground_state": {"method": "r²SCAN", "program": "dft", "energy_above_hull_meV_per_atom": 2, "magnetic_order": "none"}, "notes_on_the_results": {"notes": ["The optical frequencies at Γ are without the shift of the longitudinal modes, which takes none above the highest.", "The zone's boundary is listed only where a wave doubles the cell. The softest mode there has 66% of its kinetic energy on Ba and 32% on Hf, and moves the atoms mostly along c. Ba moves furthest."]}, "run_times": {"this_property": ["r²SCAN single point, 15 runs (10 atoms, 128 k-points): 17 to 27 s each on 4 vCPUs (AMD EPYC), summing to 5.9 min.", "r²SCAN single point, 88 runs: from 8 s (20 atoms, 64 k-points) to 45 s (40 atoms, 32 k-points) on 16 vCPUs (AMD EPYC), summing to 30 min.", "r²SCAN DFPT permittivity and Born charges with their ground state (10 atoms, 175 k-points, further k-points of its own for the field's response): 14 s on 16 vCPUs (AMD EPYC).", "phonopy, phonon spectrum and thermal properties from given force constants (10 atoms): 3 s on 4 vCPUs (AMD EPYC).", "phonopy, phonon density of states from given force constants (10 atoms): 1 s on 4 vCPUs (AMD EPYC).", "phonopy, phonon dispersion from given force constants (10 atoms): 2 s on 4 vCPUs (AMD EPYC).", "Together these used 8.4 vCPU-hours."]}}